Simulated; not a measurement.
{"formula": "VPS4", "space_group": "C2/m", "property": "one free layer's structure and bands, and the energy to peel it off the crystal", "method": {"name": "r²SCAN+rVV10, with HSE06 for the gap that is marked so", "program": "dft", "known_error": "Layers with moments or a Hubbard U are all but untested against measurement, and in our tests of r²SCAN+rVV10 on others its exfoliation energies lay within the wide scatter of measurements for three crystals and 35% under the one measurement for a fourth, the gaps of 11 monolayers were on average a fifth narrower than tunnelling spectra give on a substrate (which itself narrows them), and the ionisation energies of three dichalcogenides were within 0.15 eV of the usual values on a substrate, so that with the narrow gaps their affinities came out 0.4 to 0.6 eV too large, while wide-gap BN's ionisation energy was 1.5 eV too small. Those tests were all without HSE06."}, "notes": ["The gap is called direct or indirect in the zone of the layer's magnetic cell.", "Here k is in the reciprocal vectors of the layer's cell.", "The layer's values leave out spin–orbit coupling.", "The free layer keeps the order of spins that it has within the crystal, and no other was tried.", "The shortest contact between the crystal's layers is S–S.", "The layer was relaxed with about 14 Å of vacuum between its images, keeping its symmetry, and wasn't tested for distortions or unstable vibrations. Its cell is converged to about 0.3% by its stress, with any steps made between relaxations in fixed cells.", "The space group and the ground state are the bulk crystal's, as are the sizes of the errors in the later notes, though their warnings about the method hold for the layer too.", "The remaining notes are on the crystal's structure and ground state.", "Without a U, the gap in r²SCAN+rVV10 of a compound with moments on an open d shell can be several times too narrow.", "r²SCAN+rVV10 can choose the wrong magnetic order, or give one to a crystal that really has none."], "caution": "Some of these results are doubtful; see the notes after them.", "structure": {"free_layer": {"layer_group_in_its_standard_setting": "c2/m11", "cell": {"a": 7.253, "b": 10.884, "gamma": 90.0}, "columns": ["element", "x", "y", "height_Å", "moment_within_its_sphere_μB"], "atoms": [["V", 0.2455, 0.0, 0.0, -1.64], ["V", 0.2545, 0.5, 0.0, -1.64], ["V", 0.7455, 0.5, 0.0, 1.64], ["V", 0.7545, 0.0, 0.0, 1.64], ["P", 0.0, 0.7005, -1.07, 0.0], ["P", 0.5, 0.2005, -1.07, 0.0], ["P", 0.0, 0.2995, 1.07, 0.0], ["P", 0.5, 0.7995, 1.07, 0.0], ["S", 0.2363, 0.6348, -1.889, 0.02], ["S", 0.2637, 0.1348, -1.889, 0.02], ["S", 0.7363, 0.1348, -1.889, -0.02], ["S", 0.7637, 0.6348, -1.889, -0.02], ["S", 0.0, 0.8924, -1.253, 0.0], ["S", 0.5, 0.3924, -1.253, 0.0], ["S", 0.0, 0.3688, -0.848, 0.0], ["S", 0.5, 0.8688, -0.848, 0.0], ["S", 0.0, 0.6312, 0.848, 0.0], ["S", 0.5, 0.1312, 0.848, 0.0], ["S", 0.0, 0.1076, 1.253, 0.0], ["S", 0.5, 0.6076, 1.253, 0.0], ["S", 0.2363, 0.3652, 1.889, 0.02], ["S", 0.2637, 0.8652, 1.889, 0.02], ["S", 0.7363, 0.8652, 1.889, -0.02], ["S", 0.7637, 0.3652, 1.889, -0.02]], "relaxed_in": "r²SCAN+rVV10"}, "bulk_crystal": {"cell": {"a": 10.899, "b": 7.277, "c": 6.225, "beta": 91.45}, "sites": [["V", "4g", 0, 0.247, 0], ["P", "4i", 0.3013, 0, 0.1685], ["S", "4i", 0.1098, 0, 0.1981], ["S", "4i", 0.3671, 0, 0.8604], ["S", "8j", 0.1313, 0.2646, 0.699]], "relaxed_in": "r²SCAN+rVV10", "starting_structure": "a calculated one from the Open Quantum Materials Database"}}, "values": {"exfoliation_energy_meV_per_Å2": 16.7, "exfoliation_energy_meV_per_atom": 55, "layer_band_gap_eV": 0.64, "layer_gap_is_direct": null, "layer_least_direct_gap_eV": 0.65, "layer_least_direct_gap_at": "Γ", "layer_band_gap_hse06_eV": 2.0, "layer_ionisation_energy_eV": 5.88, "layer_electron_affinity_eV": 5.24, "layer_magnetic_order": "antiferromagnetic", "layer_thickness_between_outermost_nuclei_Å": 3.78, "layer_strain_when_freed_percent": {"least": -0.3, "greatest": -0.1}, "layer_spacing_in_the_crystal_Å": 6.22, "shortest_contact_between_layers_Å": 3.63}, "ground_state": {"method": "r²SCAN+rVV10", "program": "dft", "energy_above_hull_meV_per_atom": 0, "magnetic_order": "antiferromagnetic"}, "notes_on_the_results": {"notes": ["The layer's gap comes out indirect, with its valence top at a point near k = (0.5, 0.23) and its conduction bottom at Γ, but by under 0.1 eV, too little for the method to settle.", "In HSE06, by the DFT code, at the same positions and without spin–orbit coupling, the layer's gap is 2.00 eV. The crystal's gap in HSE06 is 1.88 eV.", "The cell given is the layer's magnetic one, with 2 times the area of its chemical cell."]}, "run_times": {"this_property": ["r²SCAN+rVV10 single point, 10 runs (24 atoms, spin-polarised): from 16 s (15 k-points, cell with vacuum) to 45 s (90 k-points) on 16 vCPUs (AMD EPYC), summing to 5.1 min.", "r²SCAN+rVV10 relaxation in a fixed cell, 4 runs (24 atoms, 15 k-points, spin-polarised, cell with vacuum, 5 steps): 17 to 25 s each on 16 vCPUs (AMD EPYC), summing to 82 s.", "r²SCAN+rVV10 single point with band energies, 2 runs (24 atoms, 15 k-points, spin-polarised, cell with vacuum): 77 s (bands at 59 k-points) and 87 s (bands at 61 k-points) on 16 vCPUs (AMD EPYC).", "HSE06 single point with band energies (24 atoms, 4 k-points, bands at 6 k-points, spin-polarised, cell with vacuum): 80 s on 32 vCPUs (AMD EPYC).", "HSE06 single point with band energies (24 atoms, 18 k-points, bands at 4 k-points, spin-polarised): 86 s on 16 vCPUs (AMD EPYC).", "Together these used 3.5 vCPU-hours."]}}